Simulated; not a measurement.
{"formula": "TlCu2TaS4", "space_group": "Ama2", "property": "band gap under pressure", "method": {"name": "r²SCAN, from cells of slightly less and more volume with the shape and atoms relaxed, at 0 K", "program": "dft", "known_error": "In our tests of r²SCAN on nine mostly stiff crystals without moments, the gap's dE/d ln V was on average 1.0 eV from the measured one and its dE/dP 7 meV per GPa, though a soft crystal's error per GPa can be many times that."}, "notes": ["The slopes leave out spin–orbit coupling, which can change them.", "The remaining notes are on the crystal's structure and ground state.", "r²SCAN puts Cu's and Ag's filled d levels too high, so such a compound's gap is typically 0.6 to 1.1 eV too narrow, and can close.", "With spin–orbit coupling a gap in r²SCAN is usually too narrow, so it needn't be nearer the real one than the gap without."], "caution": "Some of these results are doubtful; see the notes after them.", "structure": {"cell": {"a": 7.418, "b": 18.394, "c": 5.521}, "sites": [["Tl", "4b", 0.25, 0.1815, 0], ["Cu", "4a", 0, 0, 0.2265], ["Cu", "4b", 0.25, 0.394, 0.2084], ["Ta", "4b", 0.25, 0.3885, 0.7079], ["S", "4b", 0.25, 0.2909, 0.4539], ["S", "4b", 0.25, 0.493, 0.4715], ["S", "8c", 0, 0.106, 0.4525]], "relaxed_in": "r²SCAN", "starting_structure": "a measured one from the Crystallography Open Database"}, "values": {"gap_slope_with_pressure_meV_per_GPa": null, "gap_slope_with_log_volume_eV": null, "least_direct_gap_slope_with_log_volume_eV": null, "hydrostatic_bulk_modulus_GPa": 18.9}, "ground_state": {"method": "r²SCAN", "program": "dft", "energy_above_hull_meV_per_atom": 0, "band_gap_eV": 1.99, "band_gap_with_spin_orbit_eV": 1.72, "magnetic_order": "none"}, "notes_on_the_results": {"notes": ["With 2% less and more volume (steps of 0.02 in ln V), and the shape and atoms relaxed, the pressure changes by +0.44 and −0.32 GPa, which is a bulk modulus of 18.9 GPa. Each 1% of volume changes a by 0.34%, b by 0.49% and c by 0.17%.", "The r²SCAN gap changes by −39 meV when squeezed and by +16 meV when stretched. Those make no single slope. The squeezed side alone gives a dE/d ln V of 1.94 eV and the stretched side 0.80, and neither counts as a result.", "The least direct gap changes by −74 meV when squeezed and by +7 meV when stretched. Those make no single slope. The squeezed side alone gives a dE/d ln V of 3.68 eV and the stretched side 0.36, and neither counts as a result.", "Its elastic constants didn't settle whether the structure is mechanically stable, and these results are for it with its symmetry kept."]}, "run_times": {"this_property": ["r²SCAN relaxation in a fixed cell, 8 runs (16 atoms, 135 k-points): from 12 s (1 step) to 36 s (5 steps) on 16 vCPUs (AMD EPYC), summing to 3.6 min.", "r²SCAN single point with band energies, 3 runs (16 atoms, 24 k-points): from 20 s (bands at 18 k-points) to 24 s (bands at 19 k-points) on 4 vCPUs (AMD EPYC), summing to 67 s.", "Together these used 62 vCPU-minutes."]}}